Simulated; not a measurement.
{"formula": "Cd2TeS", "space_group": "I-42d", "property": "band gap", "method": {"name": "HSE06, without phonons or spin–orbit coupling, but for the values that name the coupling", "program": "dft", "known_error": "In our tests on 150 semiconductors to which it gave 1 to 4 eV, HSE06 missed the measured gap by 0.3 eV on average, and was up to about 1 eV too narrow in ionic ones."}, "notes": ["The change that spin–orbit coupling makes to the gap is from HSE06 made self-consistent with it.", "In our tests on 16 gaps under 4 eV, HSE06 with the coupling was 0.2 eV narrower than measured on average, and it can be 1 eV narrower in an ionic crystal."], "caution": "The crystal's structure or ground state is in some doubt; see the notes after the results.", "structure": {"cell": {"a": 6.186, "c": 12.307}, "sites": [["Cd", "8d", 0.2867, 0.25, 0.125], ["Te", "4a", 0, 0, 0], ["S", "4b", 0, 0, 0.5]], "relaxed_in": "r²SCAN+rVV10", "starting_structure": "a calculated one from the Alexandria database"}, "values": {"band_gap_eV": 1.64, "gap_type": "direct", "valence_top_at": "Γ", "conduction_bottom_at": "Γ", "least_direct_gap_eV": 1.64, "band_gap_with_spin_orbit_eV": 1.5, "least_direct_gap_with_spin_orbit_eV": 1.5}, "ground_state": {"method": "r²SCAN+rVV10", "program": "dft", "energy_above_hull_meV_per_atom": 19, "band_gap_eV": 1.18, "band_gap_with_spin_orbit_eV": 1.06, "magnetic_order": "none"}, "notes_on_the_results": {"notes": ["The remaining notes are on the crystal's structure and ground state.", "Learned potentials relaxed some other structures of this formula and put them higher, and DFT didn't calculate them, so one may still be lower."]}, "run_times": {"this_property": ["HSE06 single point, 2 runs (8 atoms): 13 s (16 k-points) and 21 s (75 k-points) on 16 vCPUs (AMD EPYC).", "HSE06+SOC single point (8 atoms, 16 k-points): 52 s on 16 vCPUs (AMD EPYC).", "Together these used 23 vCPU-minutes."]}}